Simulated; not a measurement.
{"formula": "CoSb2O6", "space_group": "P321", "property": "Mössbauer parameters", "of": {"nucleus": "121Sb"}, "method": {"name": "r²SCAN", "program": "dft", "known_error": "In our tests its isomer shifts missed 16 measured ones by 0.5 mm/s on average, and its quadrupole couplings missed 83 measured ones of various elements, three of them Sb's, by 10% in the median."}, "notes": ["The parameters are for atoms at rest. Velocities are for the γ ray of 37.13 keV. They are calculated without the U, on the structure and in the magnetic order that r²SCAN+U gave. The coupling is eQVzz, for the ground level's tabulated quadrupole moment Q of −543 mb (Stone, IAEA, INDC(NDS)-0833, 2021). A site's number counts its element's sites in the structure's order.", "The hyperfine field rests on the calculated magnetic order, leaves out its orbital and dipolar parts, and isn't given as a value. At Sb in Pd₂MnSb it was 15% too large (Phys. Rev. C 13, OSTI 7362589).", "The isomer shift is against InSb, from the density at the nucleus by a straight line that is fitted to the measured shifts of 16 sites. In our tests that line put InSb itself at +0.47 mm/s, and not at zero. How well it ranks similar crystals hasn't been tested.", "Spin–orbit coupling is left out, which can move the gradients at and beside Sb. In our tests it moved some heavy elements' by next to nothing, and Bi's in Bi₂Se₃ by over half.", "The gradients are those of the magnetic state, whose order, uneven filling of the orbitals or slight distortion can give a site a gradient or an asymmetry that the structure's symmetry forbids.", "The remaining notes are on the crystal's structure and ground state.", "In our tests on oxides, the gap in r²SCAN with a U missed measured ones by 0.5 eV on average, and was about as often too wide as too narrow.", "r²SCAN+U can choose the wrong magnetic order, or give one to a crystal that really has none."], "caution": "Some of these results are doubtful; see the notes after them.", "structure": {"cell": {"a": 8.758, "c": 4.451}, "sites": [["Co", "1a", 0, 0, 0], ["Co", "2d", "1/3", "2/3", 0.4965], ["Sb", "3e", 0.3499, 0, 0], ["Sb", "3f", 0.684, 0, 0.5], ["O", "6g", 0.1068, 0.2298, 0.2378], ["O", "6g", 0.1037, 0.5638, 0.2541], ["O", "6g", 0.2152, 0.4368, 0.7394]], "relaxed_in": "r²SCAN+U (U = 2.3 eV on Co)", "starting_structure": "a calculated one from the Alexandria database"}, "values": {"sites": {"Sb1": {"isomer_shift_mm_per_s": 7.62, "quadrupole_coupling_mm_per_s": -1.38, "Vzz_1e21_V_per_m2": 3.14, "asymmetry": 0.15, "Vzz_axis": "at right angles to c", "contact_hyperfine_field_T": null}, "Sb2": {"isomer_shift_mm_per_s": 7.76, "quadrupole_coupling_mm_per_s": -1.41, "Vzz_1e21_V_per_m2": 3.21, "asymmetry": 0.5, "Vzz_axis": "at right angles to c", "contact_hyperfine_field_T": null}}, "mean_isomer_shift_mm_per_s": 7.69}, "ground_state": {"method": "r²SCAN+U", "program": "dft", "energy_above_hull_meV_per_atom": 77, "magnetic_order": "ferrimagnetic", "kind_of_order_is_decided_in_this_method": false}, "notes_on_the_results": {"notes": ["At Sb1 the calculation gives a contact hyperfine field of −4.5 T, counted as positive along the crystal's net spin moment.", "At Sb2 the calculation gives a contact hyperfine field of +1.6 T, counted as positive along the crystal's net spin moment.", "By Löwdin's projections, Sb1's valence shell holds 1.01 s and 1.73 p electrons, of which the p orbital along the axis of Vzz holds 0.57 electrons, and the two across it 0.58 each on average; Sb2's valence shell holds 1.01 s and 1.74 p electrons, of which the p orbital along the axis of Vzz holds 0.58 electrons, and the two across it 0.58 each on average. These counts move charge from anions to cations, so they compare only between sites with like neighbours, and to about 0.03 electron. In our tests an imbalance of under 0.2 electron followed the gradient poorly. In a few test crystals an s electron was worth about −19 mm/s of shift, and a p electron +1.", "By the DFT code in r²SCAN the crystal is a metal, with moments of up to 2.58 μB, so these values are of another state than the DFT code's in r²SCAN+U.", "The remaining notes are on the crystal's structure and ground state.", "The crystal lies 77 meV per atom above another structure of this formula, a measured one (COD 1530639) in space group P4_2/mnm.", "The magnetic order is undecided, since the lowest states are too close to rank with confidence.", "The gap depends on the order: in r²SCAN+U and on the same k-points, another state, with opposed spins and no net moment, has a gap that is 0.06 eV narrower.", "The electrons with a U may settle in several states, and this is the lowest that a search found in this cell."]}, "run_times": {"this_property": ["r²SCAN single point (27 atoms, 36 k-points, spin-polarised): 1.9 min on 4 vCPUs (Intel Xeon).", "r²SCAN single point, 2 runs (27 atoms, 360 k-points, spin-polarised): 4.0 to 4.2 min each on 16 vCPUs (Intel Xeon).", "r²SCAN single point with electric field gradients, 2 runs (27 atoms, spin-polarised): 86 s (243 k-points) and 3.3 min (360 k-points) on 16 vCPUs (Intel Xeon).", "Together these used 3.6 vCPU-hours."]}}